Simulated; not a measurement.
{"formula": "Na2MnHf2Te6", "space_group": "C2/m", "property": "electric field gradients and quadrupole couplings", "method": {"name": "r²SCAN+rVV10", "program": "dft", "known_error": "In our tests on 74 crystals, none a known magnet or with a U, 83 quadrupole couplings lay typically 10% from the measured ones, but small ones can be far off, and in four salts with nearly degenerate d orbitals Fe's Mössbauer splittings were mostly 1.6 to 3 times too large."}, "notes": ["The gradients are for atoms at rest. Vzz is the tensor's principal value of largest size. A coupling is the size of eQVzz/h, for the isotope's tabulated quadrupole moment Q (Stone, IAEA, INDC(NDS)-0833, 2021). A site's number counts its element's sites in the structure's order.", "Spin–orbit coupling is left out, which can move the gradients at and beside Hf and Te. In our tests it moved some heavy elements' by next to nothing, and Bi's in Bi₂Se₃ by over half.", "The gradients are those of the magnetic state, whose order, uneven filling of the orbitals or slight distortion can give a site a gradient or an asymmetry that the structure's symmetry forbids. Where it makes a site's atoms differ, the largest is given. An NQR line leaves out the hyperfine field of that order, which would split it.", "The remaining notes are on the crystal's structure and ground state.", "Without a U, the gap in r²SCAN+rVV10 of a compound with moments on an open d shell can be several times too narrow.", "With spin–orbit coupling a gap in r²SCAN+rVV10 is usually too narrow, so it needn't be nearer the real one than the gap without.", "r²SCAN+rVV10 can choose the wrong magnetic order, or give one to a crystal that really has none."], "caution": "The crystal's structure or ground state is in some doubt; see the notes after the results.", "structure": {"cell": {"a": 7.119, "b": 12.391, "c": 7.841, "beta": 107.79}, "sites": [["Na", "4g", 0, 0.1647, 0], ["Mn", "2c", 0, 0, 0.5], ["Hf", "4h", 0, 0.3316, 0.5], ["Te", "4i", 0.2649, 0, 0.2796], ["Te", "8j", 0.2442, 0.1669, 0.723]], "relaxed_in": "r²SCAN+rVV10", "starting_structure": "a calculated one from the Alexandria database"}, "values": {"sites": {"Na": {"Vzz_1e21_V_per_m2": 0.127, "asymmetry": 0.75, "Vzz_axis": "at 80° to its shortest bond (to Te)", "isotope": "23Na", "quadrupole_coupling_size_MHz": 0.32, "highest_NQR_line_MHz": 0.174}, "Mn": {"Vzz_1e21_V_per_m2": -0.85, "asymmetry": 0.53, "isotope": "55Mn", "quadrupole_coupling_size_MHz": 6.8, "highest_NQR_line_MHz": 1.94}, "Hf": {"Vzz_1e21_V_per_m2": -4.55, "asymmetry": 0.3, "isotope": "177Hf", "quadrupole_coupling_size_MHz": 371, "highest_NQR_line_MHz": 78.8}, "Te1": {"Vzz_1e21_V_per_m2": -2.55, "asymmetry": 0.59}, "Te2": {"Vzz_1e21_V_per_m2": -2.19, "asymmetry": 0.55}}}, "ground_state": {"method": "r²SCAN+rVV10", "program": "dft", "energy_above_hull_meV_per_atom": 24, "magnetic_order": "antiferromagnetic"}, "notes_on_the_results": {"notes": ["The remaining notes are on the crystal's structure and ground state.", "The ground state's band edges weren't searched for again with spin–orbit coupling, so its gap with that may be too wide."]}, "run_times": {"this_property": ["r²SCAN+rVV10 single point with electric field gradients (22 atoms, 80 k-points, spin-polarised): 81 s on 16 vCPUs (Intel Xeon)."]}}